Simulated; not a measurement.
{"formula": "TlGa4I5", "space_group": "Immm", "property": "orbital make-up of the electronic states", "method": {"name": "r²SCAN+rVV10, with Löwdin's projections of the states", "program": "our DFT code", "known_error": "In our tests on 61 crystals, our DFT code and VASP agreed within 0.05 eV on a centre and 1 point on a share nine times in ten, but another choice of orbitals often changes a share by 10 to 60% of itself, and typically moves a centre by 0.1 eV, or by 0.3 for an early metal's d and 0.7 for a metal's p."}, "notes": ["Our DFT code projects the states on free atoms' orbitals, made orthogonal by Löwdin's method, and our own script averages over energy, so counts and shares are approximate.", "A shell's centre is the mean energy of the middle 80% of its filled states, over all its element's atoms, and its marks are the means around their 10% and 90% points. Its count includes its share of the bonds, so a formally empty shell has one too.", "Energies are from the valence-band top, and states are counted down to −17 eV. A shell may have gaps between its marks, so its centre is a mean and needn't be a level. Weight in a distant band can pull a mark far out, and the centre too.", "The shares of the highest filled and the lowest empty state are means over any states that are degenerate with them. Those within 0.3 eV can differ, since a flatter band nearby can outweigh that state.", "The rest of the states lies in shells that aren't named, such as most elements' outer s, or in no orbital, as between the atoms.", "These states are calculated without spin–orbit coupling, which would split I 5p and Tl 6p.", "The remaining notes are on the crystal's structure and ground state.", "Without spin–orbit coupling, the gap in r²SCAN+rVV10 of a halide of Tl or Pb is typically about 10% too narrow.", "With spin–orbit coupling a gap in r²SCAN+rVV10 is usually too narrow, so it needn't be nearer the real one than the gap without."], "structure": {"cell": {"a": 4.635, "b": 6.617, "c": 23.42}, "sites": [["Tl", "2a", 0, 0, 0], ["Ga", "4i", 0, 0, 0.2039], ["Ga", "4i", 0, 0, 0.3988], ["I", "2d", 0.5, 0, 0.5], ["I", "4j", 0.5, 0, 0.1088], ["I", "4j", 0.5, 0, 0.3027]], "relaxed_in": "r²SCAN+rVV10", "starting_structure": "a calculated one from the Alexandria database"}, "values": {"filled_shells": {"Tl 6s": {"electrons_per_atom": 2.0, "centre_eV": -4.77, "lower_mark_eV": -6.1, "upper_mark_eV": -1.1}, "Tl 6p": {"electrons_per_atom": 1.0, "centre_eV": null, "lower_mark_eV": null, "upper_mark_eV": -1.4}, "Ga 4s": {"electrons_per_atom": 1.9, "centre_eV": -4.01, "lower_mark_eV": -5.8, "upper_mark_eV": -0.7}, "Ga 4p": {"electrons_per_atom": 1.1, "centre_eV": null, "lower_mark_eV": null, "upper_mark_eV": -1.6}, "I 5p": {"electrons_per_atom": 5.1, "centre_eV": -2.65, "lower_mark_eV": -5.0, "upper_mark_eV": -1.1}}, "shares_within_0.3_eV_of_the_valence_band_top_percent": {"I 5p": 52, "Ga 4s": 38, "Ga 4p": 4, "Tl 6s": 3, "Tl 6p": 1, "the rest": 1}, "shares_within_0.3_eV_of_the_conduction_band_bottom_percent": {"Ga 4p": 61, "Tl 6p": 18, "I 5p": 3, "Ga 4s": 1, "the rest": 17}, "shares_of_the_highest_filled_state_percent": {"I 5p": 55, "Ga 4s": 38, "Tl 6s": 5, "the rest": 1}, "shares_of_the_lowest_empty_state_percent": {"Ga 4p": 61, "Tl 6p": 20, "the rest": 19}}, "ground_state": {"method": "r²SCAN+rVV10", "program": "our DFT code", "energy_above_hull_meV_per_atom": 122, "magnetic_order": "none"}, "notes_on_the_results": {"notes": ["Part of Tl 6p lies far down, among the s bands, which pull its lower mark down to −12.9 eV, and can pull its centre too, which comes out at −4.44 eV, so neither is given as a value.", "Part of Ga 4p lies far down, among the s bands, which pull its lower mark down to −12.9 eV, and can pull its centre too, which comes out at −4.13 eV, so neither is given as a value."]}, "run_times": {"this_property": ["Our DFT code, r²SCAN+rVV10 single point with density of states (10 atoms, 6×6×6 k-mesh, 12×12×12 k-mesh for the density of states): 88 s on 16 vCPUs (Intel Xeon)."]}}